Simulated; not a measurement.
{"formula": "CdZnTe2", "space_group": "P3m1", "property": "point defect", "of": {"defect": "Fe on Zn's site"}, "method": {"name": "HSE06 supercell at one k-point, with the atoms held where r²SCAN+rVV10 left them after a search in PBEsol, and corrected for its size", "program": "VASP 6.6.1, with our DFT code for the band gap and the permittivities, and pydefect 0.10.1 for the correction", "known_error": "Twelve levels of V to Ni in five semiconductors, none an oxide or halide, lay 0.2 eV too near the valence band on average and up to 0.75."}, "notes": ["Charges from +4 to −2 were calculated, in a supercell of 48 atoms whose images lie 11.5 Å apart. There, at one mean-value k-point, away from Γ, VASP relaxed 34 defect structures with PBEsol, and then, with r²SCAN+rVV10, the best at each charge that the defect held. A relaxation stops, often at its first step in the second functional, once it is predicted to gain under 4 meV more in the first or 8 meV in the second, and that gain is counted. One that runs out of steps may have up to 50 meV left. The size correction (after Kumagai and Oba) uses a static permittivity of 10.1 to 10.5 by axis.", "Where Fe has a partly filled d or f shell, its levels are less sure, since its structures and spins come from semilocal functionals, and a hybrid too can misplace such a shell.", "An electron that might trap itself beside it wasn't sought. Only the nearest neighbours are listed, so longer bonds may be left out.", "The remaining notes are on the crystal's structure and ground state.", "The gap in r²SCAN+rVV10 is typically 20 to 30% too narrow, by our tests.", "With spin–orbit coupling a gap in r²SCAN+rVV10 is usually too narrow, so it needn't be nearer the real one than the gap without."], "structure": {"cell": {"a": 4.434, "c": 7.355}, "sites": [["Cd", "1a", 0, 0, 0], ["Zn", "1b", "1/3", "2/3", 0.4924], ["Te", "1a", 0, 0, 0.3819], ["Te", "1b", "1/3", "2/3", 0.8508]], "relaxed_in": "r²SCAN+rVV10", "starting_structure": "a calculated one from the Alexandria database"}, "values": {"host_band_gap_eV": 1.69, "stable_charges": [0], "transition_levels": []}, "ground_state": {"method": "r²SCAN+rVV10", "program": "our DFT code", "energy_above_hull_meV_per_atom": 25, "magnetic_order": "none"}, "notes_on_the_results": {"notes": ["VASP then ran HSE06 on three of the defect's structures and on the perfect cell, with the atoms held. Those are the states that were stable in r²SCAN or might become so, with any other spin that lay lowest in PBEsol but that neither of the two could hold, and the hybrid hasn't tested any other charge. The valence-band top is the perfect cell's highest level, moved by r²SCAN's step from its k-point to the true top, and the gap of 1.7 eV is HSE06's by our DFT code. These values leave out spin–orbit coupling, which narrows the ground state's gap by 0.27 eV.", "The defect is neutral at every Fermi level, with no level found in the gap. No positive state was found to be stable in the gap (though the crossing (+1/0) lies only 0.32 eV inside the valence band). No negative state was found to be stable in the gap (though the crossing (0/−1) lies only 0.07 eV inside the conduction band).", "Counting from the valence-band top, the study from r²SCAN+rVV10's energies, in the same gap, has (+1/0) at 0.20 eV; (0/−1) at 1.42 eV.", "At a charge of 0, with four unpaired electrons and 97% of the atoms' spin on one Fe, it has 4 Te at 2.63 to 2.69 Å, where Zn had 4 Te at 2.64 to 2.69 Å.", "The remaining notes are on the crystal's structure and ground state.", "Another structure of this formula, one from the Materials Project in space group I-42d, lies 22 meV per atom below the crystal."]}, "run_times": {"this_property": ["Our DFT code, r²SCAN single point, 2 runs (4 atoms): 3 s (75 k-points) and 6 s (375 k-points) on 4 vCPUs (AMD EPYC).", "Our DFT code, r²SCAN single point with band energies, 2 runs (4 atoms, 75 k-points): 4 s (bands at 7 k-points) and 7 s (bands at 68 k-points) on 4 vCPUs (AMD EPYC).", "Our DFT code, HSE06 single point (4 atoms, 144 k-points): 20 s on 16 vCPUs (AMD EPYC).", "Our DFT code, r²SCAN single point with band energies (4 atoms, 196 k-points, bands at 4 k-points): 6 s on 4 vCPUs (AMD EPYC).", "Our DFT code, r²SCAN DFPT Γ-point phonons, permittivity and Born charges with their ground state (4 atoms, 240 k-points, 756-point k-mesh for the density and further k-points of its own for the field's response): 38 s on 16 vCPUs (AMD EPYC).", "pydefect, finite-size charge corrections, 40 runs: 2 to 3 s each on 4 vCPUs, summing to 84 s.", "Its runs, timed or not, include those on the perfect crystal, and the semilocal search for the defect's structures."]}}